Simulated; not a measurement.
{"formula": "KPb2Cl5", "space_group": "P2_1/c", "property": "formation and cohesive energy", "units": {"formation energy": "eV per atom", "cohesive energy": "eV per atom"}, "notes": ["The measured volume is a single paper's, mostly at room temperature, and other papers' can differ from it by 1 or 2%.", "These energies are for 0 K, without zero-point motion, and without spin–orbit coupling unless their method names it.", "The starting structure is a measured one from the Crystallography Open Database, with 32 atoms in the primitive cell.", "A method without structure_from relaxed the crystal itself. Its time sums all of its runs on this crystal, with any search of magnetic orders. A method with structure_from starts from that ground state, whose runs its time leaves out, and so does one with relaxed_again_from, which then relaxes the crystal by its own method. Runs on elements and free atoms, which many crystals share, are mostly left out too. Machines differ, so like runs' times can differ severalfold. K-points are counted before symmetry."], "caution": "Some of these results are doubtful; see the notes after them.", "calculated": {"the local density approximation": [{"method": "LDA", "program": "our DFT code", "notes": ["Its PAW files were made for PBE, and in tests two programs' LDA formation energies typically differed by 0.01 eV per atom, and by 0.02 in oxides."], "values": {"formation energy": -1.555}, "volume_above_measured_percent": -8.2, "vCPU_hours": 1.5, "longest_run": "Our DFT code, LDA single point (32 atoms, 12 k-points, spin-polarised): 2.7 min on 4 vCPUs (Intel Xeon)"}], "GGAs": [{"method": "BLYP", "program": "our DFT code", "values": {"formation energy": -1.475}, "volume_above_measured_percent": 28.4, "vCPU_hours": 2.6, "longest_run": "Our DFT code, BLYP relaxation (32 atoms, 12 k-points, 25 steps): 3.7 min on 16 vCPUs (Intel Xeon)"}, {"method": "PBE", "program": "our DFT code", "caution": "Some of these results are doubtful; see the notes after them.", "values": {"formation energy": -1.418}, "volume_above_measured_percent": 6.8, "vCPU_hours": 1.7, "longest_run": "Our DFT code, PBE relaxation (32 atoms, 12 k-points, 12 steps): 1.9 min on 16 vCPUs (Intel Xeon)"}, {"method": "PBE", "program": "VASP 6.6.1", "caution": "Some of these results are doubtful; see the notes after them.", "values": {"formation energy": -1.408}, "volume_above_measured_percent": 6.8}, {"method": "PBEsol", "program": "our DFT code", "caution": "Some of these results are doubtful; see the notes after them.", "values": {"formation energy": -1.422}, "volume_above_measured_percent": -2.3, "vCPU_hours": 1.5, "longest_run": "Our DFT code, PBEsol single point (32 atoms, 12 k-points, spin-polarised): 2.7 min on 4 vCPUs (Intel Xeon)"}, {"method": "PBEsol", "program": "VASP 6.6.1", "caution": "Some of these results are doubtful; see the notes after them.", "values": {"formation energy": -1.413}, "volume_above_measured_percent": -2.3}, {"method": "revPBE", "program": "our DFT code", "values": {"formation energy": -1.364}, "volume_above_measured_percent": 32.2, "vCPU_hours": 2.0, "longest_run": "Our DFT code, revPBE relaxation (32 atoms, 12 k-points, 23 steps): 2.4 min on 16 vCPUs (Intel Xeon)"}, {"method": "RPBE", "program": "our DFT code", "values": {"formation energy": -1.389}, "volume_above_measured_percent": 34.3, "vCPU_hours": 2.6, "longest_run": "Our DFT code, RPBE relaxation (32 atoms, 12 k-points, 24 steps): 3.5 min on 16 vCPUs (Intel Xeon)"}], "GGAs with dispersion forces": [{"method": "BEEF-vdW", "program": "VASP 6.6.1", "values": {"formation energy": -1.554}, "volume_above_measured_percent": 10.5}, {"method": "optB86b-vdW", "program": "VASP 6.6.1", "caution": "Some of these results are doubtful; see the notes after them.", "values": {"formation energy": -1.585}, "volume_above_measured_percent": -1.2}, {"method": "optB88-vdW", "program": "VASP 6.6.1", "caution": "Some of these results are doubtful; see the notes after them.", "values": {"formation energy": -1.633}, "volume_above_measured_percent": 0.1}, {"method": "PBE+D3", "program": "our DFT code", "caution": "Some of these results are doubtful; see the notes after them.", "values": {"formation energy": -1.532}, "volume_above_measured_percent": -0.3, "vCPU_hours": 1.3, "longest_run": "Our DFT code, PBE+D3 single point (32 atoms, 12 k-points, spin-polarised): 87 s on 4 vCPUs (Intel Xeon)"}, {"method": "rev-vdW-DF2", "program": "VASP 6.6.1", "caution": "Some of these results are doubtful; see the notes after them.", "values": {"formation energy": -1.551}, "volume_above_measured_percent": -0.5}, {"method": "revPBE+D3", "program": "our DFT code", "caution": "Some of these results are doubtful; see the notes after them.", "values": {"formation energy": -1.556}, "volume_above_measured_percent": 0.2, "vCPU_hours": 1.9, "longest_run": "Our DFT code, revPBE+D3 relaxation (32 atoms, 12 k-points, 9 steps): 2.9 min on 16 vCPUs (Intel Xeon)"}, {"method": "rVV10", "program": "VASP 6.6.1", "values": {"formation energy": -1.6}, "volume_above_measured_percent": 0.6}, {"method": "vdW-DF-cx", "program": "VASP 6.6.1", "caution": "Some of these results are doubtful; see the notes after them.", "values": {"formation energy": -1.528}, "volume_above_measured_percent": -1.9}, {"method": "vdW-DF2", "program": "VASP 6.6.1", "values": {"formation energy": -1.684}, "volume_above_measured_percent": 8.7}, {"method": "vdW-DF3-opt2", "program": "VASP 6.6.1", "caution": "Some of these results are doubtful; see the notes after them.", "values": {"formation energy": -1.573}, "volume_above_measured_percent": -1.8}], "meta-GGAs": [{"method": "LAK", "program": "VASP 6.6.1", "values": {"formation energy": -1.78}, "volume_above_measured_percent": 3.7}, {"method": "MS2", "program": "VASP 6.6.1", "caution": "Some of these results are doubtful; see the notes after them.", "values": {"formation energy": -1.437}, "volume_above_measured_percent": 0.4}, {"method": "revTPSS", "program": "VASP 6.6.1", "notes": ["In our tests this functional took one or more elements, which it isn't run on, to energies that seem too low by over 0.1 eV per atom. A compound could do the same."], "caution": "Some of these results are doubtful; see the notes after them.", "values": {"formation energy": -1.402}, "volume_above_measured_percent": 1.7}, {"method": "r²SCAN", "program": "our DFT code", "caution": "Some of these results are doubtful; see the notes after them.", "values": {"formation energy": -1.629, "cohesive energy": 3.25}, "volume_above_measured_percent": 1.3, "vCPU_hours": 2.7, "longest_run": "Our DFT code, r²SCAN relaxation (32 atoms, 12 k-points, 8 steps): 4.0 min on 16 vCPUs (Intel Xeon)"}, {"method": "r²SCAN", "program": "VASP 6.6.1", "caution": "Some of these results are doubtful; see the notes after them.", "values": {"formation energy": -1.622, "cohesive energy": 3.23}, "volume_above_measured_percent": 1.3}, {"method": "r²SCAN", "program": "ABINIT 10.8.3", "caution": "Some of these results are doubtful; see the notes after them.", "values": {"formation energy": -1.629}, "volume_above_measured_percent": 1.6}, {"method": "r²SCAN+D3", "program": "our DFT code", "caution": "Some of these results are doubtful; see the notes after them.", "values": {"formation energy": -1.686}, "volume_above_measured_percent": -1.3, "vCPU_hours": 2.4, "longest_run": "Our DFT code, r²SCAN+D3 single point (32 atoms, 12 k-points, spin-polarised): 83 s on 16 vCPUs (Intel Xeon)"}, {"method": "r²SCAN+D4", "program": "our DFT code", "caution": "Some of these results are doubtful; see the notes after them.", "values": {"formation energy": -1.673}, "volume_above_measured_percent": -0.4, "vCPU_hours": 1.8, "longest_run": "Our DFT code, r²SCAN+D4 single point with band energies (32 atoms, 12 k-points, bands at 58 k-points): 95 s on 16 vCPUs (Intel Xeon)"}, {"method": "r²SCAN+rVV10", "program": "our DFT code", "caution": "Some of these results are doubtful; see the notes after them.", "values": {"formation energy": -1.688, "cohesive energy": 3.4}, "volume_above_measured_percent": -2.0, "vCPU_hours": 1.1, "H100_GPU_hours": 0.0057, "longest_run": "Our DFT code, r²SCAN+rVV10 single point (32 atoms, 12 k-points, spin-polarised): 1.8 min on 4 vCPUs (Intel Xeon 6975P-C)"}, {"method": "r²SCAN-L", "program": "VASP 6.6.1", "notes": ["In our tests this functional took one or more elements, which it isn't run on, to energies that seem too low by over 0.1 eV per atom. A compound could do the same."], "caution": "Some of these results are doubtful; see the notes after them.", "values": {"formation energy": -1.604}, "volume_above_measured_percent": 0.6}, {"method": "SCAN", "program": "VASP 6.6.1", "caution": "Some of these results are doubtful; see the notes after them.", "values": {"formation energy": -1.581}, "volume_above_measured_percent": -0.2}, {"method": "r²SCAN+rVV10, corrected for spin–orbit coupling", "program": "our DFT code", "structure_from": "r²SCAN+rVV10", "spin_orbit_shift_from": {"formation energy": "r²SCAN+rVV10+SOC in our DFT code"}, "caution": "Some of these results are doubtful; see the notes after them.", "values": {"formation energy": -1.608}, "H100_GPU_hours": 0.0034, "longest_run": "Our DFT code, r²SCAN+rVV10+SOC single point with band energies (32 atoms, 8 k-points, bands at 16 k-points): 12 s on one H100 GPU"}, {"method": "r²SCAN, corrected for spin–orbit coupling", "program": "our DFT code", "structure_from": "r²SCAN", "spin_orbit_shift_from": {"formation energy": "r²SCAN+SOC in our DFT code"}, "caution": "Some of these results are doubtful; see the notes after them.", "values": {"formation energy": -1.548}, "vCPU_hours": 1.6, "longest_run": "Our DFT code, r²SCAN+SOC single point with band energies (32 atoms, 8 k-points, bands at 15 k-points): 6.0 min on 16 vCPUs (Intel Xeon)"}], "hybrid functionals": [{"method": "B3LYP", "program": "our DFT code", "values": {"formation energy": -1.544}, "volume_above_measured_percent": 21.5, "vCPU_hours": 16, "longest_run": "Our DFT code, B3LYP relaxation (32 atoms, 4 k-points, 21 steps): 38 min on 16 vCPUs (AMD EPYC)"}, {"method": "HSE06", "program": "our DFT code", "caution": "Some of these results are doubtful; see the notes after them.", "values": {"formation energy": -1.463}, "volume_above_measured_percent": 4.6, "vCPU_hours": 11, "longest_run": "Our DFT code, HSE06 relaxation (32 atoms, 4 k-points, 10 steps): 20 min on 16 vCPUs (Intel Xeon)"}, {"method": "HSE06", "program": "VASP 6.6.1", "caution": "Some of these results are doubtful; see the notes after them.", "values": {"formation energy": -1.462}, "volume_above_measured_percent": 3.8}, {"method": "HSE06+D3", "program": "our DFT code", "caution": "Some of these results are doubtful; see the notes after them.", "values": {"formation energy": -1.579}, "volume_above_measured_percent": -3.1, "vCPU_hours": 7.1, "H100_GPU_hours": 0.0041, "longest_run": "Our DFT code, HSE06+D3 relaxation (32 atoms, 4 k-points, 5 steps): 17 min on 16 vCPUs (Intel Xeon)"}, {"method": "HSEsol", "program": "our DFT code", "caution": "Some of these results are doubtful; see the notes after them.", "values": {"formation energy": -1.473}, "volume_above_measured_percent": -2.1, "vCPU_hours": 10, "longest_run": "Our DFT code, HSEsol relaxation (32 atoms, 4 k-points, 8 steps): 22 min on 16 vCPUs (AMD EPYC)"}, {"method": "PBE0", "program": "our DFT code", "caution": "Some of these results are doubtful; see the notes after them.", "values": {"formation energy": -1.479}, "volume_above_measured_percent": 4.1, "vCPU_hours": 12, "longest_run": "Our DFT code, PBE0 relaxation (32 atoms, 4 k-points, 8 steps): 27 min on 16 vCPUs (AMD EPYC)"}, {"method": "r²SCAN0", "program": "our DFT code", "caution": "Some of these results are doubtful; see the notes after them.", "values": {"formation energy": -1.631}, "volume_above_measured_percent": 0.9, "vCPU_hours": 7.1, "longest_run": "Our DFT code, r²SCAN0 relaxation (32 atoms, 4 k-points, 5 steps): 12 min on 16 vCPUs (AMD EPYC)"}, {"method": "r²SCANh", "program": "our DFT code", "caution": "Some of these results are doubtful; see the notes after them.", "values": {"formation energy": -1.629}, "volume_above_measured_percent": 1.1, "vCPU_hours": 5.8, "longest_run": "Our DFT code, r²SCANh relaxation (32 atoms, 4 k-points, 4 steps): 8.2 min on 16 vCPUs (AMD EPYC)"}, {"method": "HSE06, corrected for spin–orbit coupling", "program": "our DFT code", "structure_from": "HSE06", "spin_orbit_shift_from": {"formation energy": "r²SCAN+SOC in our DFT code"}, "caution": "Some of these results are doubtful; see the notes after them.", "values": {"formation energy": -1.383}, "vCPU_hours": 17, "longest_run": "Our DFT code, HSE06+SOC single point with band energies (32 atoms, 4 k-points, bands at 3 k-points): 57 min on 16 vCPUs (AMD EPYC)"}]}, "without_a_value": [{"methods": ["AM05 in VASP"], "why": "It ran, and gave no value of this that we count. Its report says: Elemental Cl couldn't be calculated in AM05, so there is no formation energy."}, {"methods": ["OFR2 in VASP"], "why": "Our set-up doesn't run it."}], "notes_on_the_results": {"notes_on_several_methods": [{"methods": ["BLYP", "revPBE", "RPBE", "B3LYP"], "note": "Its relaxed structure has space group Pbam."}, {"methods": ["PBE", "PBEsol", "optB86b-vdW", "optB88-vdW", "PBE+D3", "rev-vdW-DF2", "revPBE+D3", "vdW-DF-cx", "vdW-DF3-opt2", "MS2", "revTPSS", "r²SCAN", "r²SCAN+D3", "r²SCAN+D4", "r²SCAN+rVV10", "r²SCAN-L", "SCAN", "r²SCAN+rVV10, corrected for spin–orbit coupling", "r²SCAN, corrected for spin–orbit coupling", "HSE06", "HSE06+D3", "HSEsol", "PBE0", "r²SCAN0", "r²SCANh", "HSE06, corrected for spin–orbit coupling"], "note": "Its relaxation moved far from the starting structure, so its bonding may differ from the real crystal's."}]}}